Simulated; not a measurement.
{"reaction": "Mo(OEt)4 → MoH(OEt)3 + MeCHO", "what": "β-Hydride elimination from OEt in tetraethoxomolybdenum, in the gas", "ligands": {"OEt": "ethoxo"}, "about": "Each species is calculated as one uncharged molecule in vacuum, in its lowest form found, whatever its form in a real solid, liquid or vapour. Molecules are chosen to fill series, and some have never been made.", "series": ["β-Hydride elimination from OEt in M(OEt)4, in the gas", "β-Hydride elimination from X in MoX4, in the gas"], "method": {"program": "The DFT code, in Gaussian basis sets, with all electrons and scalar relativity (X2C).", "structures": "Shapes, conformers and spins were searched with the learned potential OrbMol-v2. The lowest few of each spin were then relaxed in PBE0-D3(BJ), which also gave the harmonic vibrations. That used x2c-TZVPPall on C and H, and the energies' basis on other atoms.", "energies": "Single points on those structures, each with a search for lower electronic states, in x2c-TZVPPall (quadruple zeta from K on) with added diffuse functions, and with no counterpoise correction. Open shells are unrestricted, and so is a singlet where that lowers it. Each species has the spin that is lowest in ωB97M-V, which is the main method. ωB97M(2) is a double hybrid. Its second-order term can fail badly for a partly filled d shell, above all in the first row.", "thermal_terms": "An ideal gas at 1 bar, of rigid rotors with PBE0-D3(BJ)'s unscaled harmonic vibrations. The entropy of modes under about 100 cm⁻¹ is damped by Grimme's formula. Only one conformer counts, so entropies and free energies of floppy molecules are rough. All the methods share these terms, and the spin–orbit shift.", "charges_and_bond_orders": "Intrinsic charges and spin populations come from the DFT code's own form of intrinsic atomic orbitals, and bond orders are Wiberg–Mayer indices in similar orbitals.", "spin_orbit_coupling": "Its shift is that of self-consistent two-component PBE0, in a triple-zeta basis with spin–orbit core potentials on heavy atoms. A light degenerate radical has its first-order lowering instead, and a free F, Cl or Br atom has its hydride's shift plus that lowering (an atom's from the DFT code's built-in PBE atom)."}, "check_against_measurements": "This kind of step is unchecked, as the check had no such case. On 16 measured enthalpies of reductive elimination (of H2, CH4, SiH4 or a halogen, mostly from groups 13 and 14), ωB97M-V is off by a mean of 11 kJ/mol (3.7%), and passes the marks that were set beforehand.", "check_of_the_search": "Of 139 random reactions that were searched again, with 2.5 times the effort and other random starts, 0 of 263 species and 2 of 32 saddles came out over 4 kJ/mol lower. The largest fall in a barrier was 41 kJ/mol (13%). The reaction enthalpies moved by a mean of 0.1 kJ/mol (0.04%). That leaves out 1 whose repeat hadn't ended.", "products_less_reactants": {"enthalpy_at_298_K_kJ_per_mol": {"ωB97M-V": 117.7, "PBE0-D3(BJ)": 125.9, "r²SCAN-D4": 127.5, "ωB97M(2)": 124.5}, "agreement": "The 4 values agree on its sign. They span 10 kJ/mol, or 8% of ωB97M-V's.", "its_parts_kJ_per_mol": {"ωB97M-V electronic energy": 137.6, "spin–orbit shift": 0.1, "PBE0-D3(BJ) zero-point energy": -22.2, "heating to 298 K": 2.2}, "PBE0-D3(BJ)_entropy_at_298_K_J_per_mol_K": 191, "ωB97M-V_Gibbs_energy_at_1_bar_kJ_per_mol": {"298 K": 61, "500 K": 20, "700 K": -20}, "D3(BJ)_dispersion's_part_of_PBE0's_value_kJ_per_mol": 18.4}, "barrier": {"path": "One step, in the reactant's spin, in which a hydrogen moves from the ligand's β carbon to the centre, through a four-membered ring. No other mechanism was searched, and one may be faster.", "search": "It's the lowest found in 48 tries with the learned potential OrbMol-v2, refined in ωB97M-V. It was followed downhill to both sides in ωB97M-V too. ", "check_against_measurements": "This reaction counts as unchecked, as the check had too few cases like it. A check on 9 measured activation energies (of β-hydride elimination from alkyls of B, Al and Ga, and of the decay of SiH4, Si2H6 and GeH4) missed its marks, as only 5 gave a saddle in PBE0. With ωB97M-V added for such saddles, 9 of the same cases give one, and ωB97M-V is off by a mean of 10 kJ/mol (6.3%), and most on Si2H6, whose saddle lies under its products. Its changes between like molecules are 83% off, and too few are clear for a verdict.", "notes": ["PBE0-D3(BJ) gave no saddle here that could be followed down to both sides, so for this barrier the structures and vibrations of the saddle and the reactants are ωB97M-V's."], "from_the_separate_reactants_to_the_saddle_without_tunnelling": {"enthalpy_at_298_K_kJ_per_mol": {"ωB97M-V": 122.1, "PBE0-D3(BJ)": 124.3, "r²SCAN-D4": 110.9, "ωB97M(2)": 123.7}, "agreement": "The 4 values agree on its sign. They span 13 kJ/mol, or 11% of ωB97M-V's.", "its_parts_kJ_per_mol": {"ωB97M-V electronic energy": 138.5, "spin–orbit shift": 0.1, "ωB97M-V zero-point energy": -15.7, "heating to 298 K": -0.8}, "ωB97M-V_entropy_at_298_K_J_per_mol_K": -8, "ωB97M-V_Gibbs_energy_at_1_bar_kJ_per_mol": {"298 K": 125, "500 K": 125, "700 K": 126}, "D3(BJ)_dispersion's_part_of_PBE0's_value_kJ_per_mol": 0.6}, "saddle_in_ωB97M-V_with_PBE0's_charges_and_orders": {"imaginary_wavenumber_cm⁻¹": 111, "breaking": [{"bond": "C–H", "length_Å": 1.927, "order": 0.18}, {"bond": "Mo–O", "length_Å": 2.262, "order": 0.29}], "forming": [{"bond": "Mo–H", "length_Å": 1.725, "order": 0.65}], "moving_hydrogen's_intrinsic_charge_e": -0.18, "centre's_intrinsic_charge_e": 1.38, "atoms_Å": "Mo 0.000 0.000 0.000; C 2.809 2.205 0.097; C 2.443 0.772 -0.132; O 1.889 0.391 -1.182; H 2.921 2.419 1.157; H 3.771 2.371 -0.395; H 2.071 2.866 -0.350; H 2.932 0.031 0.516; H 1.005 0.800 1.151; C 1.462 -2.838 -2.075; C 1.612 -2.538 -0.597; O 0.492 -1.835 -0.102; H 2.303 -3.432 -2.434; H 1.427 -1.911 -2.646; H 0.542 -3.394 -2.255; H 1.686 -3.468 -0.027; H 2.533 -1.974 -0.423; C -0.272 0.910 -3.662; C -0.379 1.813 -2.450; O -0.801 1.090 -1.311; H -0.006 1.488 -4.548; H -1.222 0.410 -3.846; H 0.496 0.153 -3.501; H 0.583 2.294 -2.255; H -1.119 2.597 -2.622; C -3.174 -1.375 -0.126; C -2.355 -1.373 1.151; O -1.444 -0.289 1.193; H -2.533 -1.523 -0.998; H -3.909 -2.182 -0.108; H -3.697 -0.427 -0.246; H -1.797 -2.311 1.243; H -3.009 -1.283 2.021"}}, "rates": {"method": "Transition-state theory for this one path, with no tunnelling or recrossing. It's capped where the step or its reverse would outrun the collisions of hard spheres 5 Å across. It's the forward rate alone, in the high-pressure limit, so a small molecule at a reactor's pressure can be far slower, and a surface far faster. The rates aren't checked against measurements, and an error of 10 kJ/mol changes one 8-fold at 300 °C. The methods share their entropies, whose error can be tenfold too, and isn't in the spread.", "200 °C": {"log10_of_the_rate_per_s": {"ωB97M-V": -0.8, "PBE0-D3(BJ)": -1.1, "r²SCAN-D4": 0.4, "ωB97M(2)": -1.0}, "spread_across_methods_in_powers_of_ten": 1.5, "in_ωB97M-V": {"set_by": "the saddle", "ΔH_kJ_per_mol": 122, "log10_of_the_prefactor_of_exp(−ΔH/RT)_per_s": 12.7}}, "300 °C": {"log10_of_the_rate_per_s": {"ωB97M-V": 1.6, "PBE0-D3(BJ)": 1.4, "r²SCAN-D4": 2.6, "ωB97M(2)": 1.5}, "spread_across_methods_in_powers_of_ten": 1.2, "in_ωB97M-V": {"set_by": "the saddle", "ΔH_kJ_per_mol": 122, "log10_of_the_prefactor_of_exp(−ΔH/RT)_per_s": 12.8}}, "400 °C": {"log10_of_the_rate_per_s": {"ωB97M-V": 3.4, "PBE0-D3(BJ)": 3.2, "r²SCAN-D4": 4.2, "ωB97M(2)": 3.2}, "spread_across_methods_in_powers_of_ten": 1.0, "in_ωB97M-V": {"set_by": "the saddle", "ΔH_kJ_per_mol": 122, "log10_of_the_prefactor_of_exp(−ΔH/RT)_per_s": 12.8}}}, "species": [{"species": "Mo(OEt)4", "name": "tetraethoxomolybdenum", "formula": "C8H20MoO4", "spin": "triplet", "⟨S²⟩_in_ωB97M-V": 2.007, "spins_tried": ["singlet", "triplet"], "electronic_energies_of_other_low_spins_over_this_one_kJ_per_mol": {"broken-symmetry singlet (a mixture of spins, with ⟨S²⟩ = 0.17 in ωB97M-V)": {"ωB97M-V": 20.6, "PBE0-D3(BJ)": 28.7, "r²SCAN-D4": 28.6, "ωB97M(2)": 12.1}}, "starts_relaxed": {"by the learned potential": 122, "by DFT, until clearly higher": 5}, "in_PBE0-D3(BJ)": {"bonds_to_the_centre": [{"ligand": "OEt", "count": 1, "distances_Å": {"Mo–O": 1.939}, "bond_order": 0.84, "relaxed_force_constant_N_per_m": 318, "ligand's_intrinsic_charge_e": -0.43}, {"ligand": "OEt", "count": 3, "distances_Å": {"Mo–O": 1.881}, "bond_order": 0.9, "relaxed_force_constant_N_per_m": 367, "ligand's_intrinsic_charge_e": -0.38}], "angles_degrees": {"O–Mo–O": [92, 103, 104, 115, 118]}, "centre's_charge_e": {"intrinsic": 1.56, "Bader": 2.23}, "centre's_intrinsic_spin_population": 1.79, "dipole_moment_D": 1.83, "highest_filled_level_eV": -5.1, "orbital_gap_eV": 4.07, "zero_point_energy_kJ_per_mol": 737.0, "entropy_at_298_K_J_per_mol_K": 605, "strongest_harmonic_infrared_bands_[cm⁻¹,km/mol]": [[599, 186], [921, 196], [1089, 474], [1120, 219], [3128, 197]], "atoms_Å": "Mo 0.000 0.000 0.000; C 3.176 2.238 1.443; C 2.655 0.919 0.916; O 1.572 1.134 0.054; H 4.048 2.081 2.081; H 3.465 2.885 0.614; H 2.408 2.751 2.024; H 3.456 0.392 0.379; H 2.370 0.272 1.761; C 2.647 -1.738 -1.738; C 1.990 -2.218 -0.464; O 0.675 -1.723 -0.334; H 3.648 -2.165 -1.838; H 2.736 -0.649 -1.735; H 2.057 -2.034 -2.607; H 1.922 -3.311 -0.458; H 2.588 -1.928 0.408; C 0.379 1.523 -3.502; C -0.195 2.024 -2.198; O -0.731 0.958 -1.439; H 0.745 2.358 -4.104; H -0.378 0.987 -4.078; H 1.214 0.845 -3.317; H 0.575 2.538 -1.614; H -1.011 2.731 -2.385; C -0.771 2.538 2.488; C -0.411 1.098 2.771; O -0.768 0.252 1.699; H -1.839 2.633 2.289; H -0.520 3.171 3.342; H -0.222 2.904 1.617; H -0.944 0.736 3.656; H 0.662 1.008 2.981"}}, {"species": "MoH(OEt)3", "name": "triethoxohydridomolybdenum", "formula": "C6H16MoO3", "spin": "triplet", "⟨S²⟩_in_ωB97M-V": 2.009, "spins_tried": ["singlet", "triplet"], "electronic_energies_of_other_low_spins_over_this_one_kJ_per_mol": {"broken-symmetry singlet (a mixture of spins, with ⟨S²⟩ = 1.00 in ωB97M-V)": {"ωB97M-V": 36.6, "PBE0-D3(BJ)": 37.5, "r²SCAN-D4": 38.5, "ωB97M(2)": 35.9}}, "starts_relaxed": {"by the learned potential": 106, "by DFT, until clearly higher": 7}, "in_PBE0-D3(BJ)": {"bonds_to_the_centre": [{"ligand": "H", "count": 1, "distances_Å": {"Mo–H": 1.679}, "bond_order": 0.86, "relaxed_force_constant_N_per_m": 215, "ligand's_intrinsic_charge_e": -0.21}, {"ligand": "OEt", "count": 3, "distances_Å": {"Mo–O": 1.874}, "bond_order": 0.91, "relaxed_force_constant_N_per_m": 386, "ligand's_intrinsic_charge_e": -0.37}], "angles_degrees": {"H–Mo–O": [97], "O–Mo–O": [118, 119]}, "centre's_charge_e": {"intrinsic": 1.32, "Bader": 2.01}, "centre's_intrinsic_spin_population": 1.94, "dipole_moment_D": 1.29, "highest_filled_level_eV": -5.83, "orbital_gap_eV": 4.61, "zero_point_energy_kJ_per_mol": 569.0, "entropy_at_298_K_J_per_mol_K": 533, "strongest_harmonic_infrared_bands_[cm⁻¹,km/mol]": [[602, 347], [922, 180], [1095, 385], [1123, 400], [3026, 200]], "atoms_Å": "Mo 0.000 0.000 0.000; H 1.444 0.656 -0.552; C 0.716 -0.983 -3.410; C 0.808 -1.903 -2.215; O -0.024 -1.473 -1.157; H 1.071 0.016 -3.150; H -0.317 -0.906 -3.756; H 1.327 -1.362 -4.232; H 1.843 -1.972 -1.865; H 0.484 -2.913 -2.485; C -0.016 3.623 -0.205; C -0.908 2.717 -1.021; O -1.099 1.461 -0.408; H -0.416 3.750 0.802; H 0.988 3.202 -0.130; H 0.057 4.607 -0.673; H -0.493 2.576 -2.025; H -1.900 3.167 -1.139; C 1.876 1.472 2.817; C 1.734 0.003 2.492; O 0.549 -0.260 1.773; H 1.960 2.059 1.901; H 1.008 1.826 3.376; H 2.770 1.646 3.420; H 2.601 -0.347 1.922; H 1.687 -0.587 3.413"}}, {"species": "MeCHO", "name": "acetaldehyde", "formula": "C2H4O", "smiles": "CC=O", "spin": "singlet"}], "run_times": ["search over shapes, conformers and spins, with the learned potential OrbMol-v2, 3 runs (7 to 33 atoms): 18 to 1,341 s each on 4 vCPUs (AMD EPYC).", "PBE0-D3(BJ) relaxations and vibrations, in the DFT code, 2 runs (26 to 33 atoms): 1,821 to 1,937 s each on 16 vCPUs (AMD EPYC).", "single points in four functionals, with PBE0's charges and bond orders, in the DFT code, 6 runs (26 to 33 atoms): 119 to 409 s each on 16 vCPUs (AMD EPYC).", "PBE0-D3(BJ) relaxations and vibrations, in the DFT code (7 atoms): 23 s on 4 vCPUs (AMD EPYC).", "single points in four functionals, with PBE0's charges and bond orders, in the DFT code (7 atoms): 18 s on 4 vCPUs (AMD EPYC).", "PBE0 single points without and with spin–orbit coupling, in the DFT code, 3 runs (33 atoms): 156 to 234 s each on 16 vCPUs (AMD EPYC).", "PBE0 single points without and with spin–orbit coupling, in the DFT code (26 atoms): 157 s on 8 vCPUs (AMD EPYC).", "PBE0 single points without and with spin–orbit coupling, in the DFT code (7 atoms): 4 s on 4 vCPUs (AMD EPYC).", "search for the saddle point, with the learned potential OrbMol-v2 (33 atoms): 1,006 s on 4 vCPUs (AMD EPYC).", "PBE0-D3(BJ) saddle search and vibrations, in the DFT code (33 atoms): 368 s on 16 vCPUs (AMD EPYC).", "ωB97M-V saddle search, relaxations and vibrations, in the DFT code (33 atoms): 1,689 s on 32 vCPUs (AMD EPYC)."]}